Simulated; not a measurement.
{"formula": "Ce2W2N5H", "space_group": "Amm2", "property": "magnetic ground state among collinear orders", "method": {"name": "r²SCAN", "program": "dft", "known_error": "On compounds of Ce, Yb and the actinides in our tests, it told rightly whether a magnet has a net moment or is an antiferromagnet in 29 of 41, and gave moments to 30 of 43 that have no magnetic order. Its competing phases and elements may have used any of our builds. Put on one zero, their energies agreed within 0.13 meV per atom in nine of ten, but about one magnetic run in fifty ended in another state."}, "notes": ["The moments are spins alone, and a site's is that within a sphere whose radius is about 0.4 of its atom's shortest bond.", "A label such as Ce1 counts that element's sites, in the structure's order.", "The values with spin–orbit coupling rest on a further run, with no atom moved and the spins started along c. All the others leave it out. A small change in Ce's spin doesn't show that the coupling matters little.", "The polarisation is averaged over about 0.1 eV.", "r²SCAN leaves the 4f electron of trivalent Ce at the Fermi level, which can make an insulator a metal. A partly filled 4f shell has several states in r²SCAN, and a calculation can end in one that is up to 0.1 eV per atom above the lowest.", "r²SCAN can give a metal moments that are too large, or that the real one lacks, and can choose the wrong order.", "The moment on Ce is the spin alone, without the orbital moment, which opposes the spin and is usually larger."], "caution": "Some of these results are doubtful; see the notes after them.", "values": {"magnetic_order": "ferromagnetic", "kind_of_order_is_decided_in_this_method": false, "net_moment_μB_per_formula_unit": 1.69, "magnetisation_T": 0.16, "site_moments_μB": {"Ce1": [0.87, 0.81], "Ce2": [0.75, 0.7]}, "spin_polarisation_at_fermi_level_percent": 60, "with_spin_orbit": {"sizes_of_spin_moments_μB": {"Ce": {"from": 0.64, "to": 0.85}}, "net_spin_moment_μB_per_formula_unit": 1.6}, "without_it_on_the_same_k_points": {"sizes_of_spin_moments_μB": {"Ce": {"from": 0.69, "to": 0.87}}, "net_spin_moment_μB_per_formula_unit": 1.66}, "list_of_orders_from_another_structure_or_filling": [{"order": "spins opposed in half of the Ce1–Ce2 pairs at 3.75 Å, none at 3.85 Å, half at 5.48 Å, half of the Ce1–Ce1 pairs at 5.48 Å and half of the Ce2–Ce2 pairs at 5.48 Å", "energy_meV_per_magnetic_atom": -14.8}, {"order": "spins opposed in half of the Ce1–Ce2 pairs at 3.75 Å, all at 3.85 Å, half at 5.48 Å, half of the Ce1–Ce1 pairs at 5.48 Å and half of the Ce2–Ce2 pairs at 5.48 Å", "energy_meV_per_magnetic_atom": -13.9}, {"order": "parallel spins", "energy_meV_per_magnetic_atom": 0}]}, "structure": {"cell": {"a": 3.994, "b": 7.571, "c": 7.984}, "sites": [["Ce", "2a", 0, 0, 0], ["Ce", "2a", 0, 0, 0.483], ["W", "4e", 0.5, 0.2491, 0.7385], ["N", "2b", 0.5, 0, 0.2023], ["N", "4d", 0, 0.2228, 0.7421], ["N", "4e", 0.5, 0.2111, 0.4917], ["H", "2b", 0.5, 0, 0.8149]], "relaxed_in": "r²SCAN", "starting_structure": "a calculated one, made by putting other elements into a structure from the Materials Project or the Crystallography Open Database and relaxing it with the learned potential PET-OMat"}, "ground_state": {"method": "r²SCAN", "program": "dft", "energy_above_hull_meV_per_atom": 0}, "notes_on_the_results": {"notes": ["By their coarse meshes of k-points, the list's energies can be several meV off.", "The runs in the list of orders had another structure, spin state or filling of the orbitals than the ground state, so their energies don't measure the coupling of its spins.", "The magnetic order is undecided, since an order that lay near or below parallel spins in rougher runs has no final run on this structure. The values are for the lowest that has one. The pairs that N bridges at over 140° are Ce–N–Ce at 5.50 Å (171 to 172°) and 5.55 Å (171°).", "This is the lowest state found from 13 collinear starts. The list's distances and energies, per Ce, are from rougher runs with fewer k-points, on the structure to which parallel spins first relaxed. With the two compared states relaxed and with the full k-points, the best other state (spins opposed in half of the Ce1–Ce2 pairs at 3.75 Å, half at 3.85 Å, half at 5.48 Å, half of Ce1–Ce1 at 5.48 Å and none of Ce2–Ce2 at 5.48 Å) lies 6.2 meV per Ce higher. The list leaves out further states, from −1.4 up.", "Parallel spins gain 30 meV per Ce by a distortion that changes the crystal's symmetry, to which an opposed order led. Much of that gain may come from another filling of the f orbitals, and not from the atoms' moves.", "A distortion to a lower symmetry strains the crystal by up to 0.3% and shifts atoms by up to 0.08 Å, which is averaged out in the structure that is given. Before that averaging, half of Ce2 has 10 N at 2.54 to 2.98 Å and half has 10 N at 2.55 to 3.03 Å; half of Ce1 has 2 H at 2.45 Å and half has 2 H at 2.52 Å.", "Another order, which lay 14.8 meV per Ce below parallel spins in the rougher runs, has no final run on this state's structure. So their lead may be smaller."]}}